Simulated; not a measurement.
{"material": "amorphous Mg₀.₇Si₀.₃O₁.₃ on 4H-SiC", "family": "amorphous insulators on GaN and silicon carbide", "design": {"channel": "4H-SiC", "host": "Mg", "guest": "Si", "share": 0.3, "nitrogen": 0}, "what": "one periodic stack of amorphous Mg₀.₇Si₀.₃O₁.₃ and 4H-SiC(0001), with two interfaces", "formula": "Mg35C120H24O77Si135", "method": "Quenched from the melt with the learned potential PET-MAD, and partly relaxed in r²SCAN with the channel's inner planes held. The barriers use this stack's line-up, HSE06 edges for the channel, and dielectric-dependent PBE0 edges for the vibrating glass. The channel is two mirrored halves, whose backs are capped with hydrogen and face each other across a gap.", "check_against_measurements": {"summary": "Barriers for holes were compared with 18 photoemission values from three groups, mostly of simple oxides on GaN. A change of insulator within one group's values was 0.63 eV off, against 1.03 eV for predicting no change, but among the metal oxides alone it was hardly better than predicting no change. Barriers for electrons failed the same check (1.6 eV off, no better than no change), and oxynitrides, the interface's own dipole and the other properties are unchecked.", "properties": {"barrier for holes": {"bar": "missed, with an error in a change of 0.63 eV, where 0.5 was allowed and predicting no change gives 1.03", "least_change_taken_as_resolved": "0.65 eV"}}, "failed": {"barrier for electrons": "an error in a change of 1.63 eV, against a bar of 0.50 and 1.60 for predicting no change"}}, "known_limit": "Against 12 measured cases on GaN and SiC, ten of this method's conduction edges were within about 0.8 eV, as often high as low. MgO's was about 3 eV too low, and that of an oxide of Al and Ti 1.5 eV too high. So a change in the barrier for electrons between insulators was no better than predicting none.", "caveats": ["By our own rule, a cell is partly crystallised if its cations' strongest Bragg peak is over half a perfect crystal's. Glassy ones have 0.15 to 0.4 of it, and some lie between.", "The hybrid's gaps of these glasses can miss those of real films by about 2 eV either way. Silica's is 9.9 eV against a measured 8.9 (Afanas'ev and Stesmans, 2000), and MgO's barriers on GaN are 2.3 eV for holes and 0.1 for electrons, against a measured 1.2 and 2.8 (Supardan and colleagues, 2019)."], "why_null": "On GaN, this method put the conduction edge about 3 eV too low for MgO, and 1.5 eV too high for an oxide of Al and Ti, so it gives no barrier for electrons for insulators like those.", "quench_ps": 13.8, "partly_crystallised": false, "strongest_bragg_peak_of_the_cations": 0.201, "barriers_ev": {"electrons": null, "holes": 4.866}, "r2scan_gap_at_one_k_point_ev": 1.63, "largest_force_left_ev_angstrom": 0.035, "structure_from_learned_potential": {"lattice_angstrom": [[9.228, 5.328, 0.0], [-9.228, 5.328, 0.0], [0.0, 0.0, 45.303]], "sites_fractional": [["Si", 0.997, 0.5022, 0.6065], ["Si", 0.1685, 0.8417, 0.6055], ["Si", 0.0018, 0.0015, 0.6039], ["Si", 0.1586, 0.3364, 0.6052], ["Si", 0.3339, 0.6759, 0.6048], ["Si", 0.3386, 0.1755, 0.6066], ["Si", 0.5011, 0.503, 0.6057], ["Si", 0.6665, 0.8324, 0.6039], ["Si", 0.501, 0.0037, 0.6064], ["Si", 0.6651, 0.3377, 0.6028], ["Si", 0.8355, 0.6756, 0.606], ["Si", 0.8299, 0.163, 0.6051], ["C", 0.1641, 0.6693, 0.592], ["C", 0.337, 0.0072, 0.5916], ["C", 0.168, 0.1718, 0.5924], ["C", 0.3313, 0.5037, 0.5926], ["C", 0.5007, 0.838, 0.5908], ["C", 0.499, 0.3377, 0.5901], ["C", 0.667, 0.6665, 0.5909], ["C", 0.8352, 0.0017, 0.5906], ["C", 0.6669, 0.1682, 0.5912], ["C", 0.8348, 0.5073, 0.5918], ["C", 0.0005, 0.8366, 0.5905], ["C", 0.9941, 0.3342, 0.5912], ["Si", 0.1659, 0.6669, 0.5499], ["Si", 0.3344, 0.0016, 0.5499], ["Si", 0.1672, 0.1675, 0.5499], ["Si", 0.333, 0.5007, 0.55], ["Si", 0.4997, 0.8343, 0.5494], ["Si", 0.4993, 0.3338, 0.5492], ["Si", 0.6668, 0.666, 0.5495], ["Si", 0.8338, 0.0005, 0.5492], ["Si", 0.6664, 0.1662, 0.5495], ["Si", 0.8341, 0.5021, 0.5497], ["Si", 0.9998, 0.8335, 0.5492], ["Si", 0.9987, 0.3334, 0.5495], ["C", 0.1667, 0.5, 0.5356], ["C", 0.3333, 0.8333, 0.5356], ["C", 0.1667, 1.0, 0.5356], ["C", 0.3333, 0.3333, 0.5356], ["C", 0.5, 0.6667, 0.5356], ["C", 0.5, 0.1667, 0.5356], ["C", 0.6667, 0.5, 0.5356], ["C", 0.8333, 0.8333, 0.5356], ["C", 0.6667, 1.0, 0.5356], ["C", 0.8333, 0.3333, 0.5356], ["C", 0.0, 0.6667, 0.5356], ["C", 0.0, 0.1667, 0.5356], ["Si", 0.1667, 0.5, 0.4938], ["Si", 0.3333, 0.8333, 0.4938], ["Si", 0.1667, 1.0, 0.4938], ["Si", 0.3333, 0.3333, 0.4938], ["Si", 0.5, 0.6667, 0.4938], ["Si", 0.5, 0.1667, 0.4938], ["Si", 0.6667, 0.5, 0.4938], ["Si", 0.8333, 0.8333, 0.4938], ["Si", 0.6667, 1.0, 0.4938], ["Si", 0.8333, 0.3333, 0.4938], ["Si", 0.0, 0.6667, 0.4938], ["Si", 0.0, 0.1667, 0.4938], ["C", 0.1667, 0.6667, 0.4798], ["C", 0.3333, 0.0, 0.4798], ["C", 0.1667, 0.1667, 0.4798], ["C", 0.3333, 0.5, 0.4798], ["C", 0.5, 0.8333, 0.4798], ["C", 0.5, 0.3333, 0.4798], ["C", 0.6667, 0.6667, 0.4798], ["C", 0.8333, 0.0, 0.4798], ["C", 0.6667, 0.1667, 0.4798], ["C", 0.8333, 0.5, 0.4798], ["C", 0.0, 0.8333, 0.4798], ["C", 0.0, 0.3333, 0.4798], ["Si", 0.1667, 0.6667, 0.4382], ["Si", 0.3333, 0.0, 0.4382], ["Si", 0.1667, 0.1667, 0.4382], ["Si", 0.3333, 0.5, 0.4382], ["Si", 0.5, 0.8333, 0.4382], ["Si", 0.5, 0.3333, 0.4382], ["Si", 0.6667, 0.6667, 0.4382], ["Si", 0.8333, 0.0, 0.4382], ["Si", 0.6667, 0.1667, 0.4382], ["Si", 0.8333, 0.5, 0.4382], ["Si", 0.0, 0.8333, 0.4382], ["Si", 0.0, 0.3333, 0.4382], ["C", 1.0, 0.5, 0.4244], ["C", 0.1667, 0.8333, 0.4244], ["C", 0.0, 0.0, 0.4244], ["C", 0.1667, 0.3333, 0.4244], ["C", 0.3333, 0.6667, 0.4244], ["C", 0.3333, 0.1667, 0.4244], ["C", 0.5, 0.5, 0.4244], ["C", 0.6667, 0.8333, 0.4244], ["C", 0.5, 1.0, 0.4244], ["C", 0.6667, 0.3333, 0.4244], ["C", 0.8333, 0.6667, 0.4244], ["C", 0.8333, 0.1667, 0.4244], ["Si", 1.0, 0.5, 0.3826], ["Si", 0.1667, 0.8333, 0.3826], ["Si", 0.0, 0.0, 0.3826], ["Si", 0.1667, 0.3333, 0.3826], ["Si", 0.3333, 0.6667, 0.3826], ["Si", 0.3333, 0.1667, 0.3826], ["Si", 0.5, 0.5, 0.3826], ["Si", 0.6667, 0.8333, 0.3826], ["Si", 0.5, 1.0, 0.3826], ["Si", 0.6667, 0.3333, 0.3826], ["Si", 0.8333, 0.6667, 0.3826], ["Si", 0.8333, 0.1667, 0.3826], ["C", 0.1667, 0.6667, 0.3687], ["C", 0.3333, 0.0, 0.3687], ["C", 0.1667, 0.1667, 0.3687], ["C", 0.3333, 0.5, 0.3687], ["C", 0.5, 0.8333, 0.3687], ["C", 0.5, 0.3333, 0.3687], ["C", 0.6667, 0.6667, 0.3687], ["C", 0.8333, 0.0, 0.3687], ["C", 0.6667, 0.1667, 0.3687], ["C", 0.8333, 0.5, 0.3687], ["C", 0.0, 0.8333, 0.3687], ["C", 0.0, 0.3333, 0.3687], ["H", 0.1667, 0.6667, 0.3451], ["H", 0.3333, 0.0, 0.3451], ["H", 0.1667, 0.1667, 0.3451], ["H", 0.3333, 0.5, 0.3451], ["H", 0.5, 0.8333, 0.3451], ["H", 0.5, 0.3333, 0.3451], ["H", 0.6667, 0.6667, 0.3451], ["H", 0.8333, 0.0, 0.3451], ["H", 0.6667, 0.1667, 0.3451], ["H", 0.8333, 0.5, 0.3451], ["H", 0.0, 0.8333, 0.3451], ["H", 0.0, 0.3333, 0.3451], ["Si", 0.001, 0.5016, 0.0], ["Si", 0.1671, 0.8329, 0.999], ["Si", 0.0011, 0.0045, 0.9987], ["Si", 0.166, 0.3364, 0.0004], ["Si", 0.337, 0.6699, 0.9992], ["Si", 0.3336, 0.1662, 0.9991], ["Si", 0.4969, 0.4975, 0.0001], ["Si", 0.6655, 0.8358, 0.9992], ["Si", 0.4993, 0.0025, 0.0003], ["Si", 0.6653, 0.3324, 0.9985], ["Si", 0.8338, 0.6686, 0.9994], ["Si", 0.8342, 0.1673, 0.9999], ["C", 0.1683, 0.6677, 0.0135], ["C", 0.3313, 0.9999, 0.0136], ["C", 0.1676, 0.1685, 0.0134], ["C", 0.3335, 0.5021, 0.0139], ["C", 0.5008, 0.8359, 0.0139], ["C", 0.5001, 0.3325, 0.0135], ["C", 0.6654, 0.6671, 0.0131], ["C", 0.8336, 0.0003, 0.0133], ["C", 0.6675, 0.1684, 0.0137], ["C", 0.8323, 0.5004, 0.0129], ["C", 0.001, 0.8361, 0.0129], ["C", 0.9996, 0.3349, 0.0143], ["Si", 0.1671, 0.6669, 0.0553], ["Si", 0.3326, 0.9999, 0.0553], ["Si", 0.1668, 0.1667, 0.0552], ["Si", 0.3333, 0.5005, 0.0555], ["Si", 0.5002, 0.8337, 0.0554], ["Si", 0.5002, 0.333, 0.0553], ["Si", 0.6665, 0.6668, 0.0551], ["Si", 0.8334, 0.9999, 0.0552], ["Si", 0.667, 0.1672, 0.0553], ["Si", 0.8328, 0.4998, 0.0551], ["Si", 0.0003, 0.8341, 0.055], ["Si", 0.9999, 0.3336, 0.0556], ["C", 0.1667, 0.5, 0.0694], ["C", 0.3333, 0.8333, 0.0694], ["C", 0.1667, 1.0, 0.0694], ["C", 0.3333, 0.3333, 0.0694], ["C", 0.5, 0.6667, 0.0694], ["C", 0.5, 0.1667, 0.0694], ["C", 0.6667, 0.5, 0.0694], ["C", 0.8333, 0.8333, 0.0694], ["C", 0.6667, 1.0, 0.0694], ["C", 0.8333, 0.3333, 0.0694], ["C", 0.0, 0.6667, 0.0694], ["C", 0.0, 0.1667, 0.0694], ["Si", 0.1667, 0.5, 0.1112], ["Si", 0.3333, 0.8333, 0.1112], ["Si", 0.1667, 1.0, 0.1112], ["Si", 0.3333, 0.3333, 0.1112], ["Si", 0.5, 0.6667, 0.1112], ["Si", 0.5, 0.1667, 0.1112], ["Si", 0.6667, 0.5, 0.1112], ["Si", 0.8333, 0.8333, 0.1112], ["Si", 0.6667, 1.0, 0.1112], ["Si", 0.8333, 0.3333, 0.1112], ["Si", 0.0, 0.6667, 0.1112], ["Si", 0.0, 0.1667, 0.1112], ["C", 0.1667, 0.6667, 0.1251], ["C", 0.3333, 0.0, 0.1251], ["C", 0.1667, 0.1667, 0.1251], ["C", 0.3333, 0.5, 0.1251], ["C", 0.5, 0.8333, 0.1251], ["C", 0.5, 0.3333, 0.1251], ["C", 0.6667, 0.6667, 0.1251], ["C", 0.8333, 0.0, 0.1251], ["C", 0.6667, 0.1667, 0.1251], ["C", 0.8333, 0.5, 0.1251], ["C", 0.0, 0.8333, 0.1251], ["C", 0.0, 0.3333, 0.1251], ["Si", 0.1667, 0.6667, 0.1667], ["Si", 0.3333, 0.0, 0.1667], ["Si", 0.1667, 0.1667, 0.1667], ["Si", 0.3333, 0.5, 0.1667], ["Si", 0.5, 0.8333, 0.1667], ["Si", 0.5, 0.3333, 0.1667], ["Si", 0.6667, 0.6667, 0.1667], ["Si", 0.8333, 0.0, 0.1667], ["Si", 0.6667, 0.1667, 0.1667], ["Si", 0.8333, 0.5, 0.1667], ["Si", 0.0, 0.8333, 0.1667], ["Si", 0.0, 0.3333, 0.1667], ["C", 1.0, 0.5, 0.1805], ["C", 0.1667, 0.8333, 0.1805], ["C", 0.0, 0.0, 0.1805], ["C", 0.1667, 0.3333, 0.1805], ["C", 0.3333, 0.6667, 0.1805], ["C", 0.3333, 0.1667, 0.1805], ["C", 0.5, 0.5, 0.1805], ["C", 0.6667, 0.8333, 0.1805], ["C", 0.5, 1.0, 0.1805], ["C", 0.6667, 0.3333, 0.1805], ["C", 0.8333, 0.6667, 0.1805], ["C", 0.8333, 0.1667, 0.1805], ["Si", 1.0, 0.5, 0.2223], ["Si", 0.1667, 0.8333, 0.2223], ["Si", 0.0, 0.0, 0.2223], ["Si", 0.1667, 0.3333, 0.2223], ["Si", 0.3333, 0.6667, 0.2223], ["Si", 0.3333, 0.1667, 0.2223], ["Si", 0.5, 0.5, 0.2223], ["Si", 0.6667, 0.8333, 0.2223], ["Si", 0.5, 1.0, 0.2223], ["Si", 0.6667, 0.3333, 0.2223], ["Si", 0.8333, 0.6667, 0.2223], ["Si", 0.8333, 0.1667, 0.2223], ["C", 0.1667, 0.6667, 0.2362], ["C", 0.3333, 0.0, 0.2362], ["C", 0.1667, 0.1667, 0.2362], ["C", 0.3333, 0.5, 0.2362], ["C", 0.5, 0.8333, 0.2362], ["C", 0.5, 0.3333, 0.2362], ["C", 0.6667, 0.6667, 0.2362], ["C", 0.8333, 0.0, 0.2362], ["C", 0.6667, 0.1667, 0.2362], ["C", 0.8333, 0.5, 0.2362], ["C", 0.0, 0.8333, 0.2362], ["C", 0.0, 0.3333, 0.2362], ["H", 0.1667, 0.6667, 0.2599], ["H", 0.3333, 0.0, 0.2599], ["H", 0.1667, 0.1667, 0.2599], ["H", 0.3333, 0.5, 0.2599], ["H", 0.5, 0.8333, 0.2599], ["H", 0.5, 0.3333, 0.2599], ["H", 0.6667, 0.6667, 0.2599], ["H", 0.8333, 0.0, 0.2599], ["H", 0.6667, 0.1667, 0.2599], ["H", 0.8333, 0.5, 0.2599], ["H", 0.0, 0.8333, 0.2599], ["H", 0.0, 0.3333, 0.2599], ["Mg", 0.9098, 0.9432, 0.8596], ["Mg", 0.4744, 0.0061, 0.8818], ["O", 0.5122, 0.7975, 0.6909], ["O", 0.6889, 0.1341, 0.7347], ["O", 0.8221, 0.7192, 0.8572], ["O", 0.1739, 0.8765, 0.7395], ["O", 0.3831, 0.6371, 0.874], ["O", 0.279, 0.8196, 0.6888], ["O", 0.495, 0.0065, 0.9646], ["O", 0.0362, 0.4113, 0.8236], ["Mg", 0.2362, 0.4319, 0.887], ["Mg", 0.4952, 0.1571, 0.9406], ["O", 0.1429, 0.041, 0.7903], ["Mg", 0.5079, 0.8619, 0.9426], ["O", 0.9458, 0.5926, 0.8386], ["O", 0.1614, 0.2305, 0.691], ["Mg", 0.1704, 0.6575, 0.9445], ["O", 0.3438, 0.6822, 0.963], ["O", 0.6641, 0.3396, 0.6382], ["O", 0.847, 0.1756, 0.964], ["Si", 0.3546, 0.7242, 0.676], ["Mg", 0.3258, 0.0772, 0.7478], ["O", 0.3758, 0.1381, 0.8283], ["O", 0.8486, 0.7374, 0.8032], ["O", 0.1184, 0.991, 0.8512], ["O", 0.3547, 0.1919, 0.6429], ["O", 0.7551, 0.2474, 0.8641], ["Mg", 0.5538, 0.3676, 0.6672], ["O", 0.0288, 0.8314, 0.6894], ["O", 0.6717, 0.8281, 0.6386], ["O", 0.9189, 0.2859, 0.909], ["Mg", 0.9856, 0.1434, 0.6671], ["O", 0.9825, 0.4847, 0.6428], ["O", 0.6259, 0.6892, 0.7413], ["O", 0.6922, 0.3303, 0.6956], ["O", 0.3435, 0.5359, 0.7498], ["O", 0.8706, 0.9985, 0.8191], ["Mg", 0.7431, 0.0867, 0.8341], ["O", 0.136, 0.3337, 0.6416], ["O", 0.8498, 0.7058, 0.643], ["Si", 0.2982, 0.2453, 0.7077], ["Mg", 0.4818, 0.7349, 0.8374], ["O", 0.6359, 0.0713, 0.9106], ["O", 0.1668, 0.3356, 0.9643], ["O", 0.0552, 0.618, 0.7149], ["O", 0.4969, 0.4926, 0.6417], ["Mg", 0.9448, 0.4486, 0.8761], ["O", 0.7463, 0.4738, 0.7966], ["O", 0.6537, 0.8298, 0.9629], ["Mg", 0.6535, 0.659, 0.948], ["O", 0.9682, 0.7947, 0.9024], ["O", 0.6671, 0.6532, 0.9065], ["O", 0.9091, 0.2901, 0.6953], ["Mg", 0.6477, 0.9522, 0.6631], ["O", 0.0414, 0.6104, 0.7768], ["Si", 0.7909, 0.5847, 0.8283], ["Si", 0.3255, 0.3946, 0.7657], ["O", 0.8259, 0.0516, 0.8739], ["Si", 0.9273, 0.851, 0.6637], ["Mg", 0.3245, 0.3278, 0.9451], ["Mg", 0.43, 0.9753, 0.8095], ["O", 0.2192, 0.268, 0.9075], ["O", 0.8096, 0.5071, 0.8946], ["Mg", 0.8184, 0.8244, 0.7265], ["O", 0.2309, 0.3468, 0.8471], ["O", 0.7521, 0.1767, 0.7931], ["O", 0.8335, 0.6792, 0.9631], ["Mg", 0.3345, 0.0144, 0.662], ["Si", 0.2819, 0.7011, 0.8853], ["O", 0.333, 0.6941, 0.641], ["Mg", 0.0461, 0.8176, 0.7759], ["Si", 0.623, 0.0965, 0.7679], ["O", 0.8222, 0.1496, 0.6425], ["O", 0.6644, 0.3213, 0.9617], ["Si", 0.9593, 0.5774, 0.7451], ["O", 0.5011, 0.1474, 0.7749], ["O", 0.8569, 0.4007, 0.7456], ["Mg", 0.467, 0.603, 0.7118], ["Mg", 0.8823, 0.3972, 0.7946], ["O", 0.222, 0.7571, 0.8584], ["O", 0.0015, 0.9952, 0.6413], ["Mg", 0.8011, 0.3153, 0.6589], ["Mg", 0.004, 0.8438, 0.9455], ["Mg", 0.142, 0.6518, 0.8176], ["O", 0.1574, 0.8204, 0.9625], ["O", 0.5045, 0.0036, 0.6432], ["Mg", 0.0565, 0.7835, 0.8643], ["O", 0.8491, 0.9127, 0.6868], ["O", 0.5307, 0.9464, 0.8423], ["Mg", 0.0823, 0.4511, 0.6748], ["O", 0.4723, 0.4248, 0.782], ["O", 0.3434, 0.1724, 0.9628], ["Si", 0.7825, 0.1556, 0.8917], ["O", 0.8663, 0.9335, 0.7657], ["O", 0.3613, 0.8313, 0.9087], ["O", 0.4902, 0.4908, 0.9638], ["O", 0.635, 0.4571, 0.8433], ["Mg", 0.4962, 0.7264, 0.7681], ["O", 0.1817, 0.3295, 0.789], ["O", 0.0044, 0.0121, 0.962], ["O", 0.1713, 0.8631, 0.6402], ["Mg", 0.3143, 0.4048, 0.6625], ["Mg", 0.8421, 0.3385, 0.9457], ["Si", 0.7913, 0.8552, 0.7973], ["Mg", 0.6771, 0.5672, 0.7659], ["Mg", 0.0165, 0.1198, 0.7858], ["O", 0.3403, 0.1198, 0.7044], ["Mg", 0.2856, 0.1914, 0.8756], ["O", 0.1407, 0.5578, 0.8996], ["O", 0.8747, 0.6694, 0.7449], ["Si", 0.1944, 0.423, 0.8205], ["Si", 0.7847, 0.2882, 0.7168], ["Si", 0.1367, 0.7943, 0.7075], ["Si", 0.2106, 0.0172, 0.8203], ["Mg", 0.5354, 0.3196, 0.8079], ["O", 0.4356, 0.4041, 0.6981], ["O", 0.2802, 0.5558, 0.688], ["O", 0.2116, 0.8693, 0.8088], ["O", 0.6202, 0.7638, 0.804], ["Mg", 0.6328, 0.3415, 0.877], ["O", 0.2763, 0.2488, 0.7446], ["O", 0.0025, 0.503, 0.9637], ["O", 0.4531, 0.1788, 0.8931], ["Mg", 0.0111, 0.1844, 0.9415], ["O", 0.3052, 0.5968, 0.8134], ["O", 0.5219, 0.9238, 0.7743], ["Si", 0.805, 0.6588, 0.8932]]}, "structure_after_r2scan": {"lattice_angstrom": [[9.228, 5.328, 0.0], [-9.228, 5.328, 0.0], [0.0, 0.0, 45.303]], "sites_fractional": [["Si", 0.9969, 0.4988, 0.6065], ["Si", 0.1663, 0.8373, 0.6056], ["Si", 0.0012, 0.9979, 0.6037], ["Si", 0.1578, 0.3324, 0.6051], ["Si", 0.3338, 0.6717, 0.6047], ["Si", 0.3381, 0.172, 0.6063], ["Si", 0.5009, 0.5001, 0.6058], ["Si", 0.6665, 0.8292, 0.6041], ["Si", 0.5008, 0.0003, 0.606], ["Si", 0.6664, 0.3351, 0.6027], ["Si", 0.835, 0.6718, 0.6056], ["Si", 0.8295, 0.1593, 0.6049], ["C", 0.1644, 0.6668, 0.5923], ["C", 0.3355, 0.0033, 0.5919], ["C", 0.1677, 0.1687, 0.5925], ["C", 0.3309, 0.5004, 0.5928], ["C", 0.5005, 0.8347, 0.591], ["C", 0.4996, 0.335, 0.5904], ["C", 0.6664, 0.6637, 0.5909], ["C", 0.8348, 0.9985, 0.5906], ["C", 0.6666, 0.1655, 0.5912], ["C", 0.8351, 0.5044, 0.5917], ["C", 0.0, 0.8335, 0.5904], ["C", 0.9941, 0.3312, 0.5913], ["Si", 0.1658, 0.6664, 0.55], ["Si", 0.3342, 0.0009, 0.5499], ["Si", 0.1671, 0.167, 0.5498], ["Si", 0.3329, 0.5, 0.55], ["Si", 0.4998, 0.8337, 0.5494], ["Si", 0.4996, 0.3334, 0.5492], ["Si", 0.6666, 0.6655, 0.5494], ["Si", 0.8337, 0.9999, 0.5492], ["Si", 0.6664, 0.1658, 0.5494], ["Si", 0.8342, 0.5017, 0.5496], ["Si", 0.9996, 0.8329, 0.5491], ["Si", 0.9986, 0.3329, 0.5495], ["C", 0.1667, 0.5, 0.5356], ["C", 0.3333, 0.8333, 0.5356], ["C", 0.1667, 1.0, 0.5356], ["C", 0.3333, 0.3333, 0.5356], ["C", 0.5, 0.6667, 0.5356], ["C", 0.5, 0.1667, 0.5356], ["C", 0.6667, 0.5, 0.5356], ["C", 0.8333, 0.8333, 0.5356], ["C", 0.6667, 1.0, 0.5356], ["C", 0.8333, 0.3333, 0.5356], ["C", 0.0, 0.6667, 0.5356], ["C", 0.0, 0.1667, 0.5356], ["Si", 0.1667, 0.5, 0.4938], ["Si", 0.3333, 0.8333, 0.4938], ["Si", 0.1667, 1.0, 0.4938], ["Si", 0.3333, 0.3333, 0.4938], ["Si", 0.5, 0.6667, 0.4938], ["Si", 0.5, 0.1667, 0.4938], ["Si", 0.6667, 0.5, 0.4938], ["Si", 0.8333, 0.8333, 0.4938], ["Si", 0.6667, 1.0, 0.4938], ["Si", 0.8333, 0.3333, 0.4938], ["Si", 0.0, 0.6667, 0.4938], ["Si", 0.0, 0.1667, 0.4938], ["C", 0.1667, 0.6667, 0.4798], ["C", 0.3333, 0.0, 0.4798], ["C", 0.1667, 0.1667, 0.4798], ["C", 0.3333, 0.5, 0.4798], ["C", 0.5, 0.8333, 0.4798], ["C", 0.5, 0.3333, 0.4798], ["C", 0.6667, 0.6667, 0.4798], ["C", 0.8333, 0.0, 0.4798], ["C", 0.6667, 0.1667, 0.4798], ["C", 0.8333, 0.5, 0.4798], ["C", 0.0, 0.8333, 0.4798], ["C", 0.0, 0.3333, 0.4798], ["Si", 0.1667, 0.6667, 0.4382], ["Si", 0.3333, 0.0, 0.4382], ["Si", 0.1667, 0.1667, 0.4382], ["Si", 0.3333, 0.5, 0.4382], ["Si", 0.5, 0.8333, 0.4382], ["Si", 0.5, 0.3333, 0.4382], ["Si", 0.6667, 0.6667, 0.4382], ["Si", 0.8333, 0.0, 0.4382], ["Si", 0.6667, 0.1667, 0.4382], ["Si", 0.8333, 0.5, 0.4382], ["Si", 0.0, 0.8333, 0.4382], ["Si", 0.0, 0.3333, 0.4382], ["C", 1.0, 0.5, 0.4244], ["C", 0.1667, 0.8333, 0.4244], ["C", 0.0, 0.0, 0.4244], ["C", 0.1667, 0.3333, 0.4244], ["C", 0.3333, 0.6667, 0.4244], ["C", 0.3333, 0.1667, 0.4244], ["C", 0.5, 0.5, 0.4244], ["C", 0.6667, 0.8333, 0.4244], ["C", 0.5, 1.0, 0.4244], ["C", 0.6667, 0.3333, 0.4244], ["C", 0.8333, 0.6667, 0.4244], ["C", 0.8333, 0.1667, 0.4244], ["Si", 1.0, 0.5, 0.3826], ["Si", 0.1667, 0.8333, 0.3826], ["Si", 0.0, 0.0, 0.3826], ["Si", 0.1667, 0.3333, 0.3826], ["Si", 0.3333, 0.6667, 0.3826], ["Si", 0.3333, 0.1667, 0.3826], ["Si", 0.5, 0.5, 0.3826], ["Si", 0.6667, 0.8333, 0.3826], ["Si", 0.5, 1.0, 0.3826], ["Si", 0.6667, 0.3333, 0.3826], ["Si", 0.8333, 0.6667, 0.3826], ["Si", 0.8333, 0.1667, 0.3826], ["C", 0.1667, 0.6667, 0.3687], ["C", 0.3333, 0.0, 0.3687], ["C", 0.1667, 0.1667, 0.3687], ["C", 0.3333, 0.5, 0.3687], ["C", 0.5, 0.8333, 0.3687], ["C", 0.5, 0.3333, 0.3687], ["C", 0.6667, 0.6667, 0.3687], ["C", 0.8333, 0.0, 0.3687], ["C", 0.6667, 0.1667, 0.3687], ["C", 0.8333, 0.5, 0.3687], ["C", 0.0, 0.8333, 0.3687], ["C", 0.0, 0.3333, 0.3687], ["H", 0.1667, 0.6667, 0.3451], ["H", 0.3333, 0.0, 0.3451], ["H", 0.1667, 0.1667, 0.3451], ["H", 0.3333, 0.5, 0.3451], ["H", 0.5, 0.8333, 0.3451], ["H", 0.5, 0.3333, 0.3451], ["H", 0.6667, 0.6667, 0.3451], ["H", 0.8333, 0.0, 0.3451], ["H", 0.6667, 0.1667, 0.3451], ["H", 0.8333, 0.5, 0.3451], ["H", 0.0, 0.8333, 0.3451], ["H", 0.0, 0.3333, 0.3451], ["Si", 0.0021, 0.5009, 0.9997], ["Si", 0.1679, 0.8326, 0.9996], ["Si", 0.0, 0.0016, 0.9992], ["Si", 0.1653, 0.3338, 0.0003], ["Si", 0.3379, 0.6681, 0.9997], ["Si", 0.3328, 0.1645, 0.9999], ["Si", 0.4967, 0.4958, 0.0003], ["Si", 0.6661, 0.8334, 0.9993], ["Si", 0.4993, 1.0, 0.0003], ["Si", 0.6649, 0.3305, 0.9986], ["Si", 0.8337, 0.6661, 0.9998], ["Si", 0.8318, 0.1662, 0.0009], ["C", 0.1688, 0.6668, 0.0134], ["C", 0.3322, 0.9988, 0.0138], ["C", 0.1666, 0.1665, 0.0135], ["C", 0.3328, 0.4996, 0.0138], ["C", 0.5016, 0.8345, 0.0139], ["C", 0.5, 0.3314, 0.0136], ["C", 0.6656, 0.6652, 0.0132], ["C", 0.8332, 0.9991, 0.0134], ["C", 0.6656, 0.1665, 0.014], ["C", 0.8328, 0.4985, 0.0127], ["C", 0.0008, 0.8342, 0.0131], ["C", 0.9997, 0.334, 0.0142], ["Si", 0.1671, 0.6666, 0.0553], ["Si", 0.3328, 0.9997, 0.0554], ["Si", 0.1665, 0.1664, 0.0553], ["Si", 0.333, 0.4999, 0.0555], ["Si", 0.5004, 0.8336, 0.0555], ["Si", 0.5003, 0.3328, 0.0553], ["Si", 0.6663, 0.6663, 0.0552], ["Si", 0.8332, 0.9995, 0.0553], ["Si", 0.6663, 0.1668, 0.0555], ["Si", 0.8328, 0.4992, 0.055], ["Si", 0.0003, 0.8338, 0.0552], ["Si", 0.0001, 0.3337, 0.0556], ["C", 0.1667, 0.5, 0.0694], ["C", 0.3333, 0.8333, 0.0694], ["C", 0.1667, 1.0, 0.0694], ["C", 0.3333, 0.3333, 0.0694], ["C", 0.5, 0.6667, 0.0694], ["C", 0.5, 0.1667, 0.0694], ["C", 0.6667, 0.5, 0.0694], ["C", 0.8333, 0.8333, 0.0694], ["C", 0.6667, 1.0, 0.0694], ["C", 0.8333, 0.3333, 0.0694], ["C", 0.0, 0.6667, 0.0694], ["C", 0.0, 0.1667, 0.0694], ["Si", 0.1667, 0.5, 0.1112], ["Si", 0.3333, 0.8333, 0.1112], ["Si", 0.1667, 1.0, 0.1112], ["Si", 0.3333, 0.3333, 0.1112], ["Si", 0.5, 0.6667, 0.1112], ["Si", 0.5, 0.1667, 0.1112], ["Si", 0.6667, 0.5, 0.1112], ["Si", 0.8333, 0.8333, 0.1112], ["Si", 0.6667, 1.0, 0.1112], ["Si", 0.8333, 0.3333, 0.1112], ["Si", 0.0, 0.6667, 0.1112], ["Si", 0.0, 0.1667, 0.1112], ["C", 0.1667, 0.6667, 0.1251], ["C", 0.3333, 0.0, 0.1251], ["C", 0.1667, 0.1667, 0.1251], ["C", 0.3333, 0.5, 0.1251], ["C", 0.5, 0.8333, 0.1251], ["C", 0.5, 0.3333, 0.1251], ["C", 0.6667, 0.6667, 0.1251], ["C", 0.8333, 0.0, 0.1251], ["C", 0.6667, 0.1667, 0.1251], ["C", 0.8333, 0.5, 0.1251], ["C", 0.0, 0.8333, 0.1251], ["C", 0.0, 0.3333, 0.1251], ["Si", 0.1667, 0.6667, 0.1667], ["Si", 0.3333, 0.0, 0.1667], ["Si", 0.1667, 0.1667, 0.1667], ["Si", 0.3333, 0.5, 0.1667], ["Si", 0.5, 0.8333, 0.1667], ["Si", 0.5, 0.3333, 0.1667], ["Si", 0.6667, 0.6667, 0.1667], ["Si", 0.8333, 0.0, 0.1667], ["Si", 0.6667, 0.1667, 0.1667], ["Si", 0.8333, 0.5, 0.1667], ["Si", 0.0, 0.8333, 0.1667], ["Si", 0.0, 0.3333, 0.1667], ["C", 1.0, 0.5, 0.1805], ["C", 0.1667, 0.8333, 0.1805], ["C", 0.0, 0.0, 0.1805], ["C", 0.1667, 0.3333, 0.1805], ["C", 0.3333, 0.6667, 0.1805], ["C", 0.3333, 0.1667, 0.1805], ["C", 0.5, 0.5, 0.1805], ["C", 0.6667, 0.8333, 0.1805], ["C", 0.5, 1.0, 0.1805], ["C", 0.6667, 0.3333, 0.1805], ["C", 0.8333, 0.6667, 0.1805], ["C", 0.8333, 0.1667, 0.1805], ["Si", 1.0, 0.5, 0.2223], ["Si", 0.1667, 0.8333, 0.2223], ["Si", 0.0, 0.0, 0.2223], ["Si", 0.1667, 0.3333, 0.2223], ["Si", 0.3333, 0.6667, 0.2223], ["Si", 0.3333, 0.1667, 0.2223], ["Si", 0.5, 0.5, 0.2223], ["Si", 0.6667, 0.8333, 0.2223], ["Si", 0.5, 1.0, 0.2223], ["Si", 0.6667, 0.3333, 0.2223], ["Si", 0.8333, 0.6667, 0.2223], ["Si", 0.8333, 0.1667, 0.2223], ["C", 0.1667, 0.6667, 0.2362], ["C", 0.3333, 0.0, 0.2362], ["C", 0.1667, 0.1667, 0.2362], ["C", 0.3333, 0.5, 0.2362], ["C", 0.5, 0.8333, 0.2362], ["C", 0.5, 0.3333, 0.2362], ["C", 0.6667, 0.6667, 0.2362], ["C", 0.8333, 0.0, 0.2362], ["C", 0.6667, 0.1667, 0.2362], ["C", 0.8333, 0.5, 0.2362], ["C", 0.0, 0.8333, 0.2362], ["C", 0.0, 0.3333, 0.2362], ["H", 0.1667, 0.6667, 0.2599], ["H", 0.3333, 0.0, 0.2599], ["H", 0.1667, 0.1667, 0.2599], ["H", 0.3333, 0.5, 0.2599], ["H", 0.5, 0.8333, 0.2599], ["H", 0.5, 0.3333, 0.2599], ["H", 0.6667, 0.6667, 0.2599], ["H", 0.8333, 0.0, 0.2599], ["H", 0.6667, 0.1667, 0.2599], ["H", 0.8333, 0.5, 0.2599], ["H", 0.0, 0.8333, 0.2599], ["H", 0.0, 0.3333, 0.2599], ["Mg", 0.9183, 0.9156, 0.8593], ["Mg", 0.4768, 0.9739, 0.8818], ["O", 0.5157, 0.7874, 0.691], ["O", 0.7018, 0.1093, 0.7344], ["O", 0.8322, 0.691, 0.8578], ["O", 0.1779, 0.8563, 0.7392], ["O", 0.3987, 0.6239, 0.8741], ["O", 0.2798, 0.8034, 0.6883], ["O", 0.4953, 0.001, 0.9643], ["O", 0.0426, 0.384, 0.822], ["Mg", 0.2596, 0.4157, 0.884], ["Mg", 0.4884, 0.1517, 0.9423], ["O", 0.1476, 0.017, 0.7912], ["Mg", 0.5135, 0.8574, 0.9425], ["O", 0.9517, 0.5619, 0.8385], ["O", 0.1621, 0.2096, 0.691], ["Mg", 0.1801, 0.6659, 0.9454], ["O", 0.3474, 0.6799, 0.9635], ["O", 0.6694, 0.3364, 0.6382], ["O", 0.8386, 0.1747, 0.9651], ["Si", 0.3589, 0.7107, 0.676], ["Mg", 0.3382, 0.0546, 0.746], ["O", 0.3846, 0.1128, 0.8284], ["O", 0.8605, 0.7128, 0.804], ["O", 0.1277, 0.9638, 0.8516], ["O", 0.3544, 0.1871, 0.643], ["O", 0.7574, 0.2156, 0.8648], ["Mg", 0.5474, 0.3521, 0.665], ["O", 0.0254, 0.8108, 0.6902], ["O", 0.672, 0.8237, 0.6388], ["O", 0.9131, 0.2563, 0.9105], ["Mg", 0.9821, 0.1327, 0.6675], ["O", 0.9831, 0.4793, 0.6428], ["O", 0.6317, 0.6633, 0.7399], ["O", 0.6937, 0.3042, 0.6965], ["O", 0.35, 0.5102, 0.7489], ["O", 0.8747, 0.9692, 0.8191], ["Mg", 0.7512, 0.061, 0.8341], ["O", 0.1345, 0.3252, 0.6418], ["O", 0.8505, 0.6984, 0.6428], ["Si", 0.2998, 0.222, 0.7068], ["Mg", 0.4907, 0.712, 0.8367], ["O", 0.6372, 0.0182, 0.9089], ["O", 0.1633, 0.3279, 0.964], ["O", 0.0591, 0.5985, 0.7141], ["O", 0.4953, 0.4859, 0.6419], ["Mg", 0.9477, 0.4155, 0.8753], ["O", 0.7523, 0.4482, 0.7963], ["O", 0.657, 0.8245, 0.9629], ["Mg", 0.6557, 0.6526, 0.9479], ["O", 0.977, 0.7669, 0.9034], ["O", 0.6761, 0.631, 0.9069], ["O", 0.9185, 0.2739, 0.6947], ["Mg", 0.6437, 0.9473, 0.6624], ["O", 0.0484, 0.5875, 0.7762], ["Si", 0.7988, 0.5572, 0.8281], ["Si", 0.3317, 0.3685, 0.7646], ["O", 0.8448, 0.0328, 0.8736], ["Si", 0.9346, 0.8433, 0.6631], ["Mg", 0.3249, 0.3248, 0.9456], ["Mg", 0.4376, 0.9483, 0.8088], ["O", 0.2569, 0.2647, 0.9056], ["O", 0.8156, 0.4786, 0.8954], ["Mg", 0.8249, 0.8016, 0.7255], ["O", 0.2446, 0.3282, 0.8449], ["O", 0.7604, 0.1509, 0.7928], ["O", 0.8343, 0.675, 0.9636], ["Mg", 0.3334, 0.0038, 0.6611], ["Si", 0.2834, 0.6726, 0.8843], ["O", 0.3332, 0.6862, 0.6412], ["Mg", 0.0523, 0.7951, 0.7757], ["Si", 0.6326, 0.0701, 0.7675], ["O", 0.8202, 0.1426, 0.6423], ["O", 0.6633, 0.3179, 0.9617], ["Si", 0.9656, 0.554, 0.7447], ["O", 0.5104, 0.1215, 0.774], ["O", 0.8656, 0.3768, 0.7452], ["Mg", 0.4715, 0.5837, 0.7106], ["Mg", 0.8894, 0.3723, 0.7936], ["O", 0.2308, 0.7348, 0.8572], ["O", 0.0029, 0.9895, 0.6413], ["Mg", 0.8042, 0.3089, 0.6588], ["Mg", 0.0036, 0.8372, 0.9461], ["Mg", 0.1477, 0.6269, 0.8168], ["O", 0.161, 0.8232, 0.9631], ["O", 0.503, 0.9985, 0.6429], ["Mg", 0.0621, 0.7543, 0.8645], ["O", 0.8569, 0.9021, 0.687], ["O", 0.5393, 0.9216, 0.8416], ["Mg", 0.0881, 0.4436, 0.673], ["O", 0.4788, 0.3982, 0.7808], ["O", 0.3397, 0.1684, 0.9635], ["Si", 0.7859, 0.1223, 0.8921], ["O", 0.8739, 0.9038, 0.7658], ["O", 0.3462, 0.7985, 0.9091], ["O", 0.4902, 0.4885, 0.964], ["O", 0.6432, 0.4296, 0.8433], ["Mg", 0.5041, 0.6988, 0.7676], ["O", 0.1884, 0.3046, 0.7875], ["O", 0.0004, 0.0051, 0.9622], ["O", 0.1644, 0.8565, 0.6407], ["Mg", 0.3109, 0.3801, 0.662], ["Mg", 0.8436, 0.3402, 0.9452], ["Si", 0.7993, 0.8265, 0.7974], ["Mg", 0.6809, 0.5382, 0.7643], ["Mg", 0.0207, 0.093, 0.7855], ["O", 0.3421, 0.0969, 0.7029], ["Mg", 0.3006, 0.165, 0.8758], ["O", 0.1428, 0.5205, 0.8949], ["O", 0.8784, 0.6429, 0.7449], ["Si", 0.2024, 0.4003, 0.8186], ["Si", 0.7916, 0.2644, 0.7165], ["Si", 0.1376, 0.7755, 0.707], ["Si", 0.2187, 0.9918, 0.8203], ["Mg", 0.5416, 0.2951, 0.8074], ["O", 0.4364, 0.3816, 0.6976], ["O", 0.2854, 0.5421, 0.6877], ["O", 0.2198, 0.8453, 0.808], ["O", 0.6277, 0.7316, 0.8036], ["Mg", 0.6397, 0.3134, 0.8771], ["O", 0.2822, 0.2222, 0.7438], ["O", 0.0071, 0.5043, 0.9631], ["O", 0.4638, 0.15, 0.8938], ["Mg", 0.9962, 0.1736, 0.9445], ["O", 0.3123, 0.5748, 0.8123], ["O", 0.532, 0.8975, 0.7739], ["Si", 0.813, 0.6323, 0.8942]]}, "definitions": "The barrier for holes is the channel's valence edge less the insulator's, and that for electrons is the insulator's conduction edge less the channel's. By our own rule, the glass's valence edge passes over one filled level for every 20 anions, which in oxides usually puts it 0.2 to 0.7 eV under the highest, and with nitrogen can put it further. Its conduction edge passes over up to as many empty levels that are spread over fewer than ten atoms.", "run_times": ["r²SCAN and HSE06 on the channel's crystal (8 atoms): 8 s on 16 vCPUs (Intel Xeon).", "melt, quench and vibrations of the glass with PET-MAD, 6 runs (124 atoms): 2,793 to 3,827 s each on 4 vCPUs (AMD EPYC).", "r²SCAN relaxation of the glass in the DFT code, 6 runs (124 atoms): 147 to 289 s each on 16 vCPUs (AMD EPYC, Intel Xeon).", "levels of the glass in the DFT code, once with HSE06 and twice with dielectric-dependent PBE0, 6 runs (124 atoms): 283 to 440 s each on 16 vCPUs (AMD EPYC, Intel Xeon).", "melt and quench of the insulator on the channel with PET-MAD, 10 runs (295 atoms): 744 to 2,264 s each on 16 vCPUs (AMD EPYC, Intel Xeon).", "r²SCAN relaxation of the stack in the DFT code, 10 runs (391 atoms): 143 to 557 s each on 16 vCPUs (AMD EPYC, Intel Xeon)."]}